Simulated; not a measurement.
{"formula": "MgHfRuRh", "space_group": "F-43m", "property": "plasma frequency and Fermi velocity", "method": {"name": "r²SCAN", "program": "The DFT code and BoltzTraP2 26.3.1", "known_error": "In our tests on 28 metals, its plasma frequencies missed the measured ones by 13% in the median and were mostly too high, most of all in the magnets Fe and FeSn, at 1.7 and 2.6 times the measured."}, "notes": ["BoltzTraP2 interpolated the bands from 120 irreducible k-points. The sums over the Fermi surface are at 300 K, without spin–orbit coupling. The plasma frequency is Drude's, unscreened. All electrons are taken to have one mean free path λ, which isn't calculated. Correlations that make electrons heavier are left out."], "structure": {"cell": {"a": 6.324}, "sites": [["Mg", "4a", 0, 0, 0], ["Hf", "4b", 0.5, 0.5, 0.5], ["Ru", "4c", 0.25, 0.25, 0.25], ["Rh", "4d", 0.75, 0.75, 0.75]], "relaxed_in": "r²SCAN", "starting_structure": "a calculated one from the Alexandria database"}, "values": {"plasma_frequency_eV": 5.85, "rms_fermi_velocity_1e5_m_per_s": 6.11, "resistivity_times_mean_free_path_1e-16_ohm_m2": 9.24}, "ground_state": {"method": "r²SCAN", "program": "dft", "energy_above_hull_meV_per_atom": 56, "magnetic_order": "none"}, "notes_on_the_results": {"notes": ["On their own k-mesh, these sums have 0.55 states per eV and atom at the Fermi level."]}, "run_times": {"this_property": ["r²SCAN single point with band energies, 3 runs (4 atoms, 9×9×9 k-mesh): from 9 s (bands at 56 k-points) to 18 s (bands at 320 k-points) on 4 vCPUs (AMD EPYC), summing to 36 s.", "BoltzTraP2, band interpolation and Boltzmann transport, 2 runs (4 atoms, 3 bands): 7 s (56 irreducible k-points) and 8 s (120 irreducible k-points) on 4 vCPUs (AMD EPYC).", "Together these used 3.4 vCPU-minutes."]}}